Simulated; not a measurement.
{"formula": "MnRhGa2", "space_group": "P4/mmm", "property": "magnetocrystalline anisotropy and orbital moments", "method": {"name": "r²SCAN with spin–orbit coupling, in the projected form, by second variation, summed by tetrahedra", "program": "dft", "known_error": "On 20 ferromagnetic metals in our tests, given their measured structures and orders, it had the measured easy direction for 16 and the anisotropy constant within a factor of two for 10, but another order can reverse its sign. r²SCAN has no unique form for spins that can tilt. On 60 random magnets with small cells, in the DFT code but with smearing, older PAW data and coarser k-meshes, the spin–orbit part in its multicollinear form, which we trust less, differed from the projected form's by a median of 21%, and had the other sign for 6. In the projected form, second variation came within 10% of self-consistent runs for 56 of the 58 of those that had both."}, "notes": ["The anisotropy field is 2K/M, the magnetic hardness is √(K/μ₀M²), and the bound on the energy product is for a coercivity as large as that field.", "The anisotropy is for 0 K, and includes the dipolar energy. We haven't tested the orbital moments against measurements.", "The remaining notes are on the crystal's structure and ground state.", "r²SCAN can give a metal moments that are too large, or that the real one lacks, and can choose the wrong order."], "structure": {"cell": {"a": 2.893, "c": 6.579}, "sites": [["Mn", "1a", 0, 0, 0], ["Rh", "1b", 0, 0, 0.5], ["Ga", "2h", 0.5, 0.5, 0.2586]], "relaxed_in": "r²SCAN", "starting_structure": "a calculated one from the Alexandria database"}, "values": {"anisotropy_constant_MJ_per_m3": 0.98, "anisotropy_energy_meV_per_magnetic_atom": 0.34, "easy_axis": "c", "direction_is_clear_of_the_k_point_error": true, "anisotropy_field_T": 4.1, "magnetic_hardness_parameter": 1.87, "bound_on_the_energy_product_kJ_per_m3": 70, "spin_magnetisation_T": 0.6, "orbital_moments_μB": {"spins along c": {"Mn": 0.026, "Rh": 0.009}, "spins along a": {"Mn": 0.007, "Rh": 0.006}}}, "ground_state": {"method": "r²SCAN", "program": "dft", "energy_above_hull_meV_per_atom": 66, "magnetic_order": "ferromagnetic"}, "notes_on_the_results": {"notes": ["Spin–orbit coupling is added to the collinear state by second variation. In r²SCAN the spin moments within atomic spheres are Mn 3.23, Rh −0.22, Ga −0.07 μB.", "The easy axis is c. Spins at right angles to it, along a, cost 0.337 meV per magnetic atom more, so K = 0.98 MJ/m³, to within about 0.05 from the k-points and how they are summed.", "In meV per magnetic atom, the energy along a less that along c is made of +0.42 from spin–orbit coupling in second variation with smearing, +0.01 from removing the smearing and −0.10 from the dipolar fields between the atoms (without a sample's shape). Half the change in each element's spin–orbit energy is Mn +0.21, Rh +0.14, Ga +0.07. That splits what two elements cause together equally between them, and would add up to the first part if second order were exact.", "Orbital moments are means over a site's atoms, projected on orthogonalised (Löwdin) atomic orbitals, in second variation, and positive where parallel to the atom's spin.", "The dipolar part is summed over the spin density of the run without spin–orbit coupling. It leaves out each atom's field on itself, taking an atom to be all the points that lie nearest to it.", "In its projected form, r²SCAN sees the spin density only along the direction that is being tested, so a tilt of the spins away from that direction has no exchange field.", "The finest k-mesh has 8,112 points. The directions' energies are summed on it by tetrahedra, which have no smearing but converge more slowly with the k-mesh. The density, the spin and orbital moments and the elements' shares have a Gaussian smearing of 0.1 eV. The PAW data and the cutoff, of 528 eV, are the defaults of the DFT code."]}, "run_times": {"this_property": ["r²SCAN single point (4 atoms, 1,014 k-points, spin-polarised): 21 s on 4 vCPUs (Intel Xeon).", "NumPy and SciPy, dipolar sum over the spin density: 2 s on 4 vCPUs (Intel Xeon).", "r²SCAN single point with force-theorem magnetic anisotropy, continued from the converged state (4 atoms, 1,014 k-points, 8,112-point k-mesh for the non-self-consistent bands, spin-polarised): 2.8 min on 4 vCPUs (Intel Xeon).", "Together these used 13 vCPU-minutes."]}}